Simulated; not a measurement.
{"formula": "PtIn6Ge2O9", "space_group": "Fm-3m", "property": "point defect", "of": {"defect": "Pt on In's site"}, "method": {"name": "r²SCAN supercell at one k-point, searched from several starting structures in PBEsol, corrected for its size, and set against HSE06's band edges", "program": "VASP 6.6.1, with our DFT code for the band edges and the permittivity, and pydefect 0.10.1 for the correction", "known_error": "This sort of defect wasn't checked systematically, but donors' levels deeper than 0.1 eV were 0.4 eV from measured ones on average, and anion vacancies' 0.6 eV, and localised holes were up to 0.8 eV too deep; formation energies were 0.5 eV off for Schottky and Frenkel pairs, nearly all in halides, and a like calculation of neutral oxygen vacancies was 0.8 eV off."}, "notes": ["Where Pt has a partly filled d or f shell, its levels are less sure, since r²SCAN misplaces such a shell.", "O₂ is taken as no richer than at 1000 K and 1 bar, and all else is at 0 K.", "Only the nearest neighbours are listed, so longer bonds may be left out. In such a compound of Pt, HSE06's gap may be too wide as well as too narrow, and the levels' depths err with it. The edges' error also passes into the formation energies of charged states, and of those with a shallow or localised carrier.", "The remaining notes are on the crystal's structure and ground state.", "The gap of an oxide of Zn, Cd, In or tetravalent Sn in r²SCAN is often half the real one."], "caution": "Some of these results are doubtful; see the notes after them.", "structure": {"cell": {"a": 10.1}, "sites": [["Pt", "4a", 0, 0, 0], ["In", "24e", 0.2615, 0, 0], ["Ge", "8c", 0.25, 0.25, 0.25], ["O", "4b", 0.5, 0.5, 0.5], ["O", "32f", 0.3504, 0.3504, 0.3504]], "relaxed_in": "r²SCAN", "starting_structure": "a measured one from the Crystallography Open Database"}, "values": {"host_band_gap_eV": 2.55, "stable_charges": null, "transition_levels": [{"charges": "-1/-2", "above_valence_band_eV": null, "below_conduction_band_eV": null}, {"charges": "-2/-3", "above_valence_band_eV": 1.98, "below_conduction_band_eV": 0.56, "kind": "hole localised at the defect"}], "formation_energy_with_fermi_level_at_valence_band_top_eV": {"-1": null, "-2": 7.06, "-3": 9.04}, "formation_energy_with_fermi_level_in_mid_gap_eV": null, "growth_for_these_energies": {"favours_the_defect": "most", "chemical_potentials_from_elements_at_0_K_eV": {"Pt": -0.45, "In": -0.89}, "in_equilibrium_with": ["solid In₂O₃ from the Materials Project", "solid In₂Ge₂O₇ from the Materials Project", "solid Pt₃In₂Ge (structure by analogy)"]}, "opposite_growth": {"chemical_potentials_from_elements_at_0_K_eV": {"Pt": -1.5, "In": -0.21}, "in_equilibrium_with": ["elemental Ge", "solid In₂O₃ from the Materials Project", "solid PtIn₈O₈ (structure by analogy)"], "adds_to_formation_energy_eV": 1.73}, "unpaired_electrons": {"-2": 1, "-3": 0}}, "ground_state": {"method": "r²SCAN", "program": "our DFT code", "energy_above_hull_meV_per_atom": 0, "magnetic_order": "none"}, "notes_on_the_results": {"notes": ["Charges from +3 to −3 were calculated, in a supercell of 72 atoms whose images lie 10.1 Å apart. There, at one mean-value k-point, away from Γ, VASP relaxed 28 defect structures with PBEsol, and then, with r²SCAN, the best at each charge that the defect held. A relaxation stops, often at its first step in the second functional, once it is predicted to gain under 4 meV more in the first or 8 meV in the second, and that gain is counted. One that runs out of steps may have up to 50 meV left. The size correction (after Kumagai and Oba) uses a static permittivity of 18.4.", "Aligned by the mean electrostatic potential, HSE06's valence-band top lies 0.32 eV below r²SCAN's, and its conduction-band bottom 0.22 eV above r²SCAN's, whose gap is 2.01 eV with the supercell's settings. These values leave out spin–orbit coupling, which narrows the ground state's gap by 0.09 eV. Unless it is said below, a deep level stays put while those edges move, so its depth changes by that edge's shift.", "The level (−1/−2) isn't given: a further hole may well be held like the one before it, but this method can't show how deeply. At the level (−2/−3) the hole is localised on a single Pt (one with 1 O neighbour). Its energy is taken from the orbital that it empties, in the distorted cell with that orbital filled, since r²SCAN would spread it out, and moves with the valence-band top from r²SCAN to HSE06.", "At a charge of +1, it has 5 O at 2.05 to 2.28 Å, where In had 5 O at 2.32 to 2.41 Å and 1 Pt at 2.64 Å (of which 1 Pt is now 2.90 Å away), and lies 0.3 Å off the site. At a charge of 0, with one unpaired electron and 72% of the atoms' spin on one Pt, it has 5 O at 2.22 to 2.25 Å and 1 Pt at 2.77 Å, where In had 5 O at 2.32 to 2.41 Å and 1 Pt at 2.64 Å. At a charge of −3, it has 1 O at 2.29 Å, 1 Ge at 2.41 Å, 1 Pt at 2.57 Å and 2 In at 2.78 Å, where In had 5 O at 2.32 to 2.41 Å and 1 Pt at 2.64 Å (of which 4 O are now 2.87 to 3.57 Å away), and lies 1.2 Å off the site. At a charge of −2 the defect has the localised hole. 72% of its orbital is on one Pt, with 8% on another Pt nearby. The first Pt's bond to O, of 2.29 Å, lengthens by 0.01 Å.", "The following capture's numbers are only for information, and aren't settled, since the energy of one of its two charges isn't. At a charge of +1 the defect can capture an electron from the conduction-band bottom, which frees 1.42 eV. The atoms then move, by 3.6 amu^½ Å in mass-weighted distance, and give 0.99 eV to phonons, so the emission peaks at 0.43 eV. Of that relaxation, 0.20 eV is the correction for the cell's size, mostly for the ions' polarisation beyond it. The motion and its forces are only those within the cell. By the forces that set off that motion, the phonons' mean energy is 54 meV, and so the Huang–Rhys factor is 18. That makes the band 0.54 eV wide at half its height in the cold, and 0.62 eV at 300 K. The two states' parabolas cross 0.05 eV up, which is the classical barrier to capture without light. Any error in HSE06's gap passes into these energies.", "These further numbers aren't settled. States at a charge of +2 and −1 aren't counted, since this method can't put a further, loosely held hole on the same footing as the trapped first one. If they are counted, then by r²SCAN's own states, at +3, +2, +1, 0, −1, −2 and −3, without the trapped one, (+2/+1) lies 0.32 eV above the valence-band top, (0/−1) lies 1.27 eV above the valence-band top and (−1/−2) lies 1.00 eV below the conduction-band bottom.", "A separate search, for the crystal's doping limits, found this defect lower, with a formation energy at the valence-band top of 2.98 eV at a charge of +2. So which charges are stable isn't settled, nor is any level or energy that this undercuts. By this method a hole also traps itself in the perfect crystal, by perhaps 0.28 eV, so no more than the rest of its depth binds it to the defect. Whether a charge more positive than −1 is stable isn't known, since that turns on an energy that this method can't give.", "These numbers aren't settled, and are only for information. The charges that came out stable are +1, 0, −2 and −3. With the Fermi level at the valence-band top, the formation energy came out at 3.30 eV at a charge of +1, 4.43 eV at 0 and 6.81 eV or less at −1. A bound isn't a run's energy, but that of the next charge with a weakly bound carrier added. Counted from the valence-band top, the runs put the level (+1/0) at 1.13 eV and the level (0/−2) at 1.32 eV. In mid-gap the formation energy came out at 4.43 eV."]}, "run_times": {"this_property": ["Our DFT code, r²SCAN single point (18 atoms, 4×4×4 k-mesh): 7 s on 4 vCPUs (AMD EPYC 9R45).", "Our DFT code, HSE06 single point with band energies (18 atoms, 4×4×4 k-mesh, bands at 1 k-point): 59 s on 16 vCPUs (AMD EPYC).", "Our DFT code, r²SCAN single point with band energies (18 atoms, 4×4×4 k-mesh, bands at 4 k-points): 13 s on 4 vCPUs (Intel Xeon Platinum 8259CL).", "Our DFT code, r²SCAN DFPT Γ-point phonons, permittivity and Born charges with their ground state (18 atoms, 4×4×4 k-mesh, further k-points of its own for the field's response): 40 s on 16 vCPUs (AMD EPYC).", "pydefect, finite-size charge corrections, 39 runs: 2 to 4 s each on 4 vCPUs, summing to 95 s.", "Its runs, timed or not, include those on the perfect crystal, and any on an element, but not those behind its hull of competing phases."]}}